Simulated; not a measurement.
{"formula": "Rb3AuPb4", "space_group": "Pmmn", "property": "large polarons", "method": {"name": "r²SCAN, by Fröhlich's model and Feynman's solution of it, from the band masses, the Born charges and the vibrations at Γ", "program": "dft", "known_error": "In our tests on six simple semiconductors and halides, the electrons' coupling lay within 20% of the value that follows from measurements in five (listed by Devreese, arXiv:cond-mat/0004497) and was half of it in CuCl (whose measured phonon we took from memory), and holes, edges of d or f bands and compounds of Pb, Bi or Po weren't tested."}, "notes": ["Spin–orbit coupling is left out. Where an edge is made of the levels of Au or Pb, other than s levels, it can change that carrier's mass severalfold, and the other values change with the mass.", "Masses are in electron masses, at the polar phonons' energy from each band edge, and α is the Fröhlich coupling. The model leaves out short-range forces, which can trap a carrier whatever its α.", "Here k is in the reciprocal vectors of the cell that is given.", "The remaining notes are on the crystal's structure and ground state.", "Without spin–orbit coupling, the gap in r²SCAN of a compound of Pb, Bi or Po can be far wider than the real one, as it is in PbTe and Bi₂Te₃."], "caution": "Some of these results are doubtful; see the notes after them.", "structure": {"origin_choice": 2, "cell": {"a": 7.182, "b": 13.408, "c": 6.896}, "sites": [["Rb", "2a", 0.25, 0.25, 0.0528], ["Rb", "4e", 0.25, 0.0001, 0.6753], ["Au", "2b", 0.25, 0.75, 0.8159], ["Pb", "4e", 0.25, 0.6292, 0.1674], ["Pb", "4f", 0.5213, 0.25, 0.5351]], "relaxed_in": "r²SCAN", "starting_structure": "a calculated one from the Materials Project"}, "values": {"electron_frohlich_coupling": null, "electron_polaron_binding_meV": null, "electron_polaron_mass_m_e": null, "hole_frohlich_coupling": null, "hole_polaron_binding_meV": null, "hole_polaron_mass_m_e": null, "mean_longitudinal_polar_phonon_meV": null}, "ground_state": {"method": "r²SCAN", "program": "dft", "energy_above_hull_meV_per_atom": 0, "magnetic_order": "none"}, "notes_on_the_results": {"notes": ["A polar vibration is so soft that the coupling depends on small errors in the forces. The lowest polar one lies at 31 cm⁻¹, and its kinetic energy is 90% Rb. Adding (2.5 meV)² to the square of each vibration's energy changes the coupling by more than our limit of 8%.", "ε∞ is 11.80 and ε₀ is 15.5, and 1/ε∞ − 1/ε₀, as a mean over directions, is 0.0233. The longitudinal polar modes that screen most lie between 4 and 11 meV. Of all this, only ε∞ counts as a value.", "Electrons, at the zone-boundary point k = (0.5, 0.5, 0): the conductivity mass is 0.46, and α uses ⟨√m⟩² = 0.46, over 2 bands. Summed over the polar modes, α is 0.72, and with a mean phonon of 7 meV the length √(ħ/2mω) is 33.6 Å. The polaron is bound by 5.3 meV, and its mass is 0.51. Another valley at a point near k = (0, 0, 0.04), 0.14 eV further from the gap, is left out. None of these numbers for the electrons counts as a value, since they rest on that soft vibration.", "Holes, at the zone-boundary point k = (0.5, 0.5, 0.5): the conductivity mass is 0.59, and α uses ⟨√m⟩² = 0.77, over 2 bands. Summed over the polar modes, α is 1.11, and with a mean phonon of 7 meV the length √(ħ/2mω) is 26.4 Å. The polaron is bound by 8.1 meV, and its mass is 0.78. With the band's anisotropy, the coupling is taken to add to the polaron's mass as α = 1.55 would in a round band. By direction and band, the masses run from about 0.30 to 19 or more, so one mass stands for them only roughly. None of these numbers for the holes counts as a value, since they rest on that soft vibration.", "The lowest vibration at Γ, at 16 cm⁻¹, is too near zero to tell whether the crystal would distort.", "With so narrow a calculated gap, ε∞ and a light band's mass can be far off, and the polarons' values with them.", "The remaining notes are on the crystal's structure and ground state.", "The crystal's relaxation moved far from the starting structure."]}, "run_times": {"this_property": ["r²SCAN DFPT Γ-point phonons, permittivity and Born charges with their ground state (16 atoms, 64 k-points, 216-point k-mesh for the density and further k-points of its own for the field's response): 16 min on 16 vCPUs (Intel Xeon).", "r²SCAN single point with band energies, 2 runs (16 atoms, 48 k-points, bands at 56 k-points): 18 to 57 s each on 16 vCPUs.", "r²SCAN single point with band energies, 4 runs (16 atoms, 48 k-points): from 40 s to 47 s (both of those: bands at 4 k-points) on 4 vCPUs (Intel Xeon), summing to 2.8 min.", "Together these used 4.8 vCPU-hours."]}}